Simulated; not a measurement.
{"series": "A molecule parts over two of the surface's atoms (the etchant: HF; the surface: hydroxylated bixbyite Y₂O₃(111), with 3.1 bridging OH per nm²; the atoms to which its halves are drawn: Y and OH)", "what_changes": "the proton's relay", "about": "These values are gathered from the members' own records, and the series may have further members that aren't given here. A pair of members is compared in the methods that have both. The methods disagree on it if two put it in opposite orders, each by more than any stated margin, and it's otherwise too close to tell if one is within that margin. Signs are counted likewise. A percentage is null where the mean size is within the margin. Agreement between methods doesn't show that they're right.", "quantities": [{"quantity": "the barrier from the lowest earlier minimum on the surface to the saddle, in eV", "methods_and_checks": ["Plane-wave PAW DFT on slabs in the DFT code, with no zero-point terms. A learned potential proposed the structures, r²SCAN+rVV10 converged them, and any other method is a single point on those. This sort of step hasn't been checked against measurements. Where 17 saddles from the same search were set against experiments, mostly for small molecules on silicon and metals, r²SCAN+rVV10's energy from the gas was off by 0.38 eV on average (70% of their mean size), and too low in 16. RPBE has no dispersion term, so can put a state that dispersion binds, as it does a large adsorbed molecule, far too high. The methods' agreement is therefore also counted without it."], "members": [{"member": "HF", "note": "Its own record lists a doubt. Its path starts with one bond already parted, for which no saddle was located. Its saddle is very loose, or another motion's. Its path starts after some of the surface's atoms have changed their bonds, whose barrier wasn't calculated.", "r²SCAN+rVV10": 0.12, "HSE06-D3(BJ)": 0.13, "rev-vdW-DF2": 0.12, "RPBE": 0.11, "ωB97M-V": 0.1}, {"member": "H₂O", "note": "Its own record lists a doubt.", "r²SCAN+rVV10": 0.36, "HSE06-D3(BJ)": 0.51, "rev-vdW-DF2": 0.44, "RPBE": 0.58, "ωB97M-V": 0.39}, {"member": "NH₃", "note": "No path was found."}], "agreement": {"margin": 0.03, "all methods but RPBE": {"on_each_member's_sign": {"agree": 2, "disagree": 0}, "on_each_pair's_order": {"agree": 1, "disagree": 0}}, "all methods": {"on_each_member's_sign": {"agree": 2, "disagree": 0}, "on_each_pair's_order": {"agree": 1, "disagree": 0}}, "HSE06-D3(BJ) against r²SCAN+rVV10": {"on_each_member's_sign": {"agree": 2, "disagree": 0}, "on_each_pair's_order": {"agree": 1, "disagree": 0}, "mean_difference": 0.08, "mean_absolute_difference_as_percent_of_the_mean_size": 33.3, "mean_absolute_difference_in_changes_between_members_as_percent_of_their_mean_size": 58.3}, "rev-vdW-DF2 against r²SCAN+rVV10": {"on_each_member's_sign": {"agree": 2, "disagree": 0}, "on_each_pair's_order": {"agree": 1, "disagree": 0}, "mean_difference": 0.04, "mean_absolute_difference_as_percent_of_the_mean_size": 16.7, "mean_absolute_difference_in_changes_between_members_as_percent_of_their_mean_size": 33.3}, "ωB97M-V against r²SCAN+rVV10": {"on_each_member's_sign": {"agree": 2, "disagree": 0}, "on_each_pair's_order": {"agree": 1, "disagree": 0}, "mean_difference": 0.005, "mean_absolute_difference_as_percent_of_the_mean_size": 10.4, "mean_absolute_difference_in_changes_between_members_as_percent_of_their_mean_size": 20.8}, "RPBE against r²SCAN+rVV10": {"on_each_member's_sign": {"agree": 2, "disagree": 0}, "on_each_pair's_order": {"agree": 1, "disagree": 0}, "mean_difference": 0.105, "mean_absolute_difference_as_percent_of_the_mean_size": 47.9, "mean_absolute_difference_in_changes_between_members_as_percent_of_their_mean_size": 95.8}}}, {"quantity": "the largest rise on the whole way from the reactants to the products, any desorption included, in eV", "methods_and_checks": ["Plane-wave PAW DFT on slabs in the DFT code, with no zero-point terms. A learned potential proposed the structures, r²SCAN+rVV10 converged them, and any other method is a single point on those. This sort of step hasn't been checked against measurements. Where 17 saddles from the same search were set against experiments, mostly for small molecules on silicon and metals, r²SCAN+rVV10's energy from the gas was off by 0.38 eV on average (70% of their mean size), and too low in 16. RPBE has no dispersion term, so can put a state that dispersion binds, as it does a large adsorbed molecule, far too high. The methods' agreement is therefore also counted without it."], "members": [{"member": "HF", "note": "Its own record lists a doubt. Its path starts with one bond already parted, for which no saddle was located. Its path starts after some of the surface's atoms have changed their bonds, whose barrier wasn't calculated. It includes the relay's own desorption. Once what leaves is taken away, F139 moves by 1.5 Å and bonds to Y110 and Y103. No path with both motions was calculated, and one may rise higher.", "r²SCAN+rVV10": 1.97, "HSE06-D3(BJ)": 1.94, "rev-vdW-DF2": 1.76, "RPBE": 1.05, "ωB97M-V": 1.81}, {"member": "H₂O", "note": "Its own record lists a doubt. It includes the relay's own desorption. Once what leaves is taken away, F139 moves by 1.6 Å and bonds to Y110 and Y103. No path with both motions was calculated, and one may rise higher.", "r²SCAN+rVV10": 1.86, "HSE06-D3(BJ)": 1.86, "rev-vdW-DF2": 1.67, "RPBE": 0.93, "ωB97M-V": 1.75}, {"member": "NH₃", "note": "No path was found."}], "agreement": {"margin": 0.03, "all methods but RPBE": {"on_each_member's_sign": {"agree": 2, "disagree": 0}, "on_each_pair's_order": {"agree": 1, "disagree": 0}}, "all methods": {"on_each_member's_sign": {"agree": 2, "disagree": 0}, "on_each_pair's_order": {"agree": 1, "disagree": 0}}, "HSE06-D3(BJ) against r²SCAN+rVV10": {"on_each_member's_sign": {"agree": 2, "disagree": 0}, "on_each_pair's_order": {"agree": 1, "disagree": 0}, "mean_difference": -0.015, "mean_absolute_difference_as_percent_of_the_mean_size": 0.8, "mean_absolute_difference_in_changes_between_members_as_percent_of_their_mean_size": 27.3}, "rev-vdW-DF2 against r²SCAN+rVV10": {"on_each_member's_sign": {"agree": 2, "disagree": 0}, "on_each_pair's_order": {"agree": 1, "disagree": 0}, "mean_difference": -0.2, "mean_absolute_difference_as_percent_of_the_mean_size": 10.4, "mean_absolute_difference_in_changes_between_members_as_percent_of_their_mean_size": 18.2}, "ωB97M-V against r²SCAN+rVV10": {"on_each_member's_sign": {"agree": 2, "disagree": 0}, "on_each_pair's_order": {"agree": 1, "disagree": 0}, "mean_difference": -0.135, "mean_absolute_difference_as_percent_of_the_mean_size": 7.0, "mean_absolute_difference_in_changes_between_members_as_percent_of_their_mean_size": 45.5}, "RPBE against r²SCAN+rVV10": {"on_each_member's_sign": {"agree": 2, "disagree": 0}, "on_each_pair's_order": {"agree": 1, "disagree": 0}, "mean_difference": -0.925, "mean_absolute_difference_as_percent_of_the_mean_size": 48.3, "mean_absolute_difference_in_changes_between_members_as_percent_of_their_mean_size": 9.1}}}, {"quantity": "the saddle's energy from the gas, in eV", "methods_and_checks": ["Plane-wave PAW DFT on slabs in the DFT code, with no zero-point terms. A learned potential proposed the structures, r²SCAN+rVV10 converged them, and any other method is a single point on those. This sort of step hasn't been checked against measurements. Where 17 saddles from the same search were set against experiments, mostly for small molecules on silicon and metals, r²SCAN+rVV10's energy from the gas was off by 0.38 eV on average (70% of their mean size), and too low in 16. RPBE has no dispersion term, so can put a state that dispersion binds, as it does a large adsorbed molecule, far too high. The methods' agreement is therefore also counted without it."], "members": [{"member": "HF", "note": "Its own record lists a doubt. Its path starts with one bond already parted, for which no saddle was located. Its saddle is very loose, or another motion's. Its path starts after some of the surface's atoms have changed their bonds, whose barrier wasn't calculated.", "r²SCAN+rVV10": -2.49, "HSE06-D3(BJ)": -2.41, "rev-vdW-DF2": -2.24, "RPBE": -1.63, "ωB97M-V": -2.32}, {"member": "H₂O", "note": "Its own record lists a doubt.", "r²SCAN+rVV10": -1.2, "HSE06-D3(BJ)": -1.02, "rev-vdW-DF2": -0.97, "RPBE": -0.22, "ωB97M-V": -0.95}, {"member": "NH₃", "note": "No path was found."}], "agreement": {"margin": 0.03, "all methods but RPBE": {"on_each_member's_sign": {"agree": 2, "disagree": 0}, "on_each_pair's_order": {"agree": 1, "disagree": 0}}, "all methods": {"on_each_member's_sign": {"agree": 2, "disagree": 0}, "on_each_pair's_order": {"agree": 1, "disagree": 0}}, "HSE06-D3(BJ) against r²SCAN+rVV10": {"on_each_member's_sign": {"agree": 2, "disagree": 0}, "on_each_pair's_order": {"agree": 1, "disagree": 0}, "mean_difference": 0.13, "mean_absolute_difference_as_percent_of_the_mean_size": 7.0, "mean_absolute_difference_in_changes_between_members_as_percent_of_their_mean_size": 7.8}, "rev-vdW-DF2 against r²SCAN+rVV10": {"on_each_member's_sign": {"agree": 2, "disagree": 0}, "on_each_pair's_order": {"agree": 1, "disagree": 0}, "mean_difference": 0.24, "mean_absolute_difference_as_percent_of_the_mean_size": 13.0, "mean_absolute_difference_in_changes_between_members_as_percent_of_their_mean_size": 1.6}, "ωB97M-V against r²SCAN+rVV10": {"on_each_member's_sign": {"agree": 2, "disagree": 0}, "on_each_pair's_order": {"agree": 1, "disagree": 0}, "mean_difference": 0.21, "mean_absolute_difference_as_percent_of_the_mean_size": 11.4, "mean_absolute_difference_in_changes_between_members_as_percent_of_their_mean_size": 6.2}, "RPBE against r²SCAN+rVV10": {"on_each_member's_sign": {"agree": 2, "disagree": 0}, "on_each_pair's_order": {"agree": 1, "disagree": 0}, "mean_difference": 0.92, "mean_absolute_difference_as_percent_of_the_mean_size": 49.9, "mean_absolute_difference_in_changes_between_members_as_percent_of_their_mean_size": 9.3}}}, {"quantity": "the reaction energy, in eV", "methods_and_checks": ["Plane-wave PAW DFT on slabs in the DFT code, with no zero-point terms. A learned potential proposed the structures, r²SCAN+rVV10 converged them, and any other method is a single point on those. This sort of step hasn't been checked against measurements. Where 17 saddles from the same search were set against experiments, mostly for small molecules on silicon and metals, r²SCAN+rVV10's energy from the gas was off by 0.38 eV on average (70% of their mean size), and too low in 16. RPBE has no dispersion term, so can put a state that dispersion binds, as it does a large adsorbed molecule, far too high. The methods' agreement is therefore also counted without it. A relay comes back unchanged, so it can't change this energy. Any differences here only show which forms of the surface and the product each case's search found."], "members": [{"member": "HF", "note": "Its own record lists a doubt. Its path starts after some of the surface's atoms have changed their bonds, whose barrier wasn't calculated.", "r²SCAN+rVV10": -0.64, "HSE06-D3(BJ)": -0.6, "rev-vdW-DF2": -0.61, "RPBE": -0.69, "ωB97M-V": -0.6}, {"member": "H₂O", "note": "Its own record lists a doubt.", "r²SCAN+rVV10": -0.64, "HSE06-D3(BJ)": -0.6, "rev-vdW-DF2": -0.61, "RPBE": -0.69, "ωB97M-V": -0.6}, {"member": "NH₃", "r²SCAN+rVV10": -0.63, "HSE06-D3(BJ)": -0.58, "rev-vdW-DF2": -0.6, "RPBE": -0.69, "ωB97M-V": -0.59}], "agreement": {"margin": 0.03, "all methods but RPBE": {"on_each_member's_sign": {"agree": 3, "disagree": 0}, "on_each_pair's_order": {"agree": 0, "disagree": 0, "too_close_to_tell": 3}}, "all methods": {"on_each_member's_sign": {"agree": 3, "disagree": 0}, "on_each_pair's_order": {"agree": 0, "disagree": 0, "too_close_to_tell": 3}}, "HSE06-D3(BJ) against r²SCAN+rVV10": {"on_each_member's_sign": {"agree": 3, "disagree": 0}, "on_each_pair's_order": {"agree": 0, "disagree": 0, "too_close_to_tell": 3}, "mean_difference": 0.0433, "mean_absolute_difference_as_percent_of_the_mean_size": 6.8, "mean_absolute_difference_in_changes_between_members_as_percent_of_their_mean_size": null}, "rev-vdW-DF2 against r²SCAN+rVV10": {"on_each_member's_sign": {"agree": 3, "disagree": 0}, "on_each_pair's_order": {"agree": 0, "disagree": 0, "too_close_to_tell": 3}, "mean_difference": 0.03, "mean_absolute_difference_as_percent_of_the_mean_size": 4.7, "mean_absolute_difference_in_changes_between_members_as_percent_of_their_mean_size": null}, "ωB97M-V against r²SCAN+rVV10": {"on_each_member's_sign": {"agree": 3, "disagree": 0}, "on_each_pair's_order": {"agree": 0, "disagree": 0, "too_close_to_tell": 3}, "mean_difference": 0.04, "mean_absolute_difference_as_percent_of_the_mean_size": 6.3, "mean_absolute_difference_in_changes_between_members_as_percent_of_their_mean_size": null}, "RPBE against r²SCAN+rVV10": {"on_each_member's_sign": {"agree": 3, "disagree": 0}, "on_each_pair's_order": {"agree": 0, "disagree": 0, "too_close_to_tell": 3}, "mean_difference": -0.0533, "mean_absolute_difference_as_percent_of_the_mean_size": 8.4, "mean_absolute_difference_in_changes_between_members_as_percent_of_their_mean_size": null}}}]}